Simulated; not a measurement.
{"formula": "Cs2BaPb2S4", "space_group": "C2/m", "property": "electric field gradients and quadrupole couplings", "method": {"name": "r²SCAN+rVV10", "program": "dft", "known_error": "In our tests on 74 crystals, 83 quadrupole couplings of various elements lay typically 10% from the measured ones, and within 25% four times in five, though small ones can be far off."}, "notes": ["The gradients are for atoms at rest. Vzz is the tensor's principal value of largest size. A coupling is the size of eQVzz/h, for the isotope's tabulated quadrupole moment Q (Stone, IAEA, INDC(NDS)-0833, 2021). A site's number counts its element's sites in the structure's order.", "Spin–orbit coupling is left out, which can move the gradients at and beside Pb. In our tests it moved some heavy elements' by next to nothing, and Bi's in Bi₂Se₃ by over half.", "We haven't compared a gradient at Pb with measurement, so the known error doesn't cover it.", "The remaining notes are on the crystal's structure and ground state.", "With spin–orbit coupling a gap in r²SCAN+rVV10 is usually too narrow, so it needn't be nearer the real one than the gap without."], "caution": "Some of these results are doubtful; see the notes after them.", "structure": {"cell": {"a": 18.844, "b": 4.243, "c": 8.77, "beta": 118.4}, "sites": [["Cs", "4i", 0.1176, 0, 0.544], ["Ba", "2a", 0, 0, 0], ["Pb", "4i", 0.3134, 0, 0.9628], ["S", "4i", 0.1866, 0, 0.2354], ["S", "4i", 0.4608, 0, 0.2156]], "relaxed_in": "r²SCAN+rVV10", "starting_structure": "a calculated one from the Alexandria database"}, "values": {"sites": {"Cs": {"Vzz_1e21_V_per_m2": -6.2, "asymmetry": 0.55, "isotope": "133Cs", "quadrupole_coupling_size_MHz": 0.514, "highest_NQR_line_MHz": 0.107}, "Ba": {"Vzz_1e21_V_per_m2": -7.33, "asymmetry": 0.06, "isotope": "137Ba", "quadrupole_coupling_size_MHz": 41.8, "highest_NQR_line_MHz": 20.9}, "Pb": {"Vzz_1e21_V_per_m2": -23.5, "asymmetry": 0.03}, "S1": {"Vzz_1e21_V_per_m2": -7.95, "asymmetry": 0.94, "Vzz_axis": "at 86° to its shortest bond (to Pb)", "isotope": "33S", "quadrupole_coupling_size_MHz": 13.3, "highest_NQR_line_MHz": 7.6}, "S2": {"Vzz_1e21_V_per_m2": 10.2, "asymmetry": 0.23, "Vzz_axis": "towards a neighbouring Pb", "isotope": "33S", "quadrupole_coupling_size_MHz": 17.2, "highest_NQR_line_MHz": 8.67}}}, "ground_state": {"method": "r²SCAN+rVV10", "program": "dft", "energy_above_hull_meV_per_atom": 8, "magnetic_order": "none"}, "notes_on_the_results": {"notes": ["By Löwdin's projections, S1's p orbital along the axis of Vzz holds 1.70 electrons, and the two across it 1.49 each on average; S2's p orbital along the axis of Vzz holds 1.39 electrons, and the two across it 1.67 each on average. These counts move charge from anions to cations, so they compare only between sites with like neighbours, and to about 0.03 electron. In our tests such counts followed large changes of a gradient, but not always those of about 10%.", "Where the asymmetry is near 1, Vzz's sign and axis say little.", "The remaining notes are on the crystal's structure and ground state.", "Spin–orbit coupling narrows the gap in r²SCAN+rVV10 little, if at all. In our tests on such compounds of Pb, Bi or Po, that gap was typically 20 to 30% narrower than HSE06's, which may itself be too wide."]}, "run_times": {"this_property": ["r²SCAN+rVV10 single point with electric field gradients (9 atoms, 135 k-points): 34 s on 4 vCPUs (Intel Xeon).", "r²SCAN+rVV10 single point (9 atoms, 135 k-points): 42 s on 4 vCPUs (Intel Xeon).", "Together these used 5.1 vCPU-minutes."]}}